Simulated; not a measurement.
{"formula": "Mg14ZnCoO16", "space_group": "P4/mmm", "property": "refractive index and optical absorption", "method": {"name": "r²SCAN+U by independent particles, moved to HSE06's gap, without excitons, local fields, phonons or spin–orbit coupling", "program": "dft", "known_error": "We have no test on magnets, and in our tests on 54 other crystals with direct gaps over 1.2 eV, it missed the refractive index measured below the gap by 3% on average."}, "notes": ["In a magnet one shift for all transitions is crude, and those within an ion's own shell, which colour many such crystals, are missing. Its magnetic order, with its orbitals, has less symmetry than the given structure, and so adds to any difference between polarisations. Domains, or warmth, would average that part out.", "The onsets share the error of HSE06's gap. In our tests on 44 magnetic insulators of 3d metals, HSE06 missed the measured gap, mostly an edge of absorption, by 0.7 eV on average, and was usually too wide.", "The remaining notes are on the crystal's structure and ground state.", "In our tests on oxides, the gap in r²SCAN with a U missed measured ones by 0.5 eV on average, and was about as often too wide as too narrow.", "r²SCAN+U can choose the wrong magnetic order, or give one to a crystal that really has none."], "caution": "Some of these results are doubtful; see the notes after them.", "structure": {"cell": {"a": 8.426, "c": 4.213}, "sites": [["Mg", "2e", 0, 0.5, 0.5], ["Mg", "4k", 0.25, 0.25, 0.5], ["Mg", "4l", 0.25, 0, 0], ["Mg", "4n", 0.25, 0.5, 0], ["Zn", "1b", 0, 0, 0.5], ["Co", "1d", 0.5, 0.5, 0.5], ["O", "1a", 0, 0, 0], ["O", "1c", 0.5, 0.5, 0], ["O", "2f", 0, 0.5, 0], ["O", "4j", 0.25, 0.25, 0], ["O", "4m", 0.2528, 0, 0.5], ["O", "4o", 0.2472, 0.5, 0.5]], "relaxed_in": "r²SCAN+U (U = 2.3 eV on Co)", "starting_structure": "a calculated one from the Materials Project"}, "values": {"refractive_index_at_long_wavelengths": 1.73, "electronic_permittivity": 2.99, "refractive_index_at_589_nm": 1.75, "refractive_index_at_589_nm_by_polarisation": {"across c": 1.74, "along c": 1.75}, "birefringence_at_long_wavelengths": 0.01, "birefringence_at_589_nm": 0.012, "abbe_number": 59, "onset_of_direct_absorption_at_1_per_μm_eV": 5.77, "onset_above_band_gap_eV": 1.1, "onset_of_direct_absorption_at_10_per_μm_eV": 6.19, "direct_absorption_at_589_nm_per_μm": 0, "efficiency_of_an_ideal_solar_cell_0.5_μm_thick_by_direct_absorption_percent": 0.0}, "ground_state": {"method": "r²SCAN+U", "program": "dft", "energy_above_hull_meV_per_atom": 6, "magnetic_order": "antiferromagnetic"}, "notes_on_the_results": {"notes": ["Every transition is moved up by 1.13 eV, which makes the least direct gap 4.69 eV, as in HSE06. That is also its band gap, to within 0.02 eV. The calculated cell, of 64 atoms, is nearly 32 copies of a smaller one, whose bands it folds together, so the least direct gap here may be an indirect gap of that smaller cell.", "The transition across r²SCAN+U's least direct gap is forbidden or nearly so: its Kane energy 2|p|²/m is under 0.01 eV. The first transition at that point whose mean Kane energy is 1 eV or more lies 2.76 eV higher.", "Direct absorption that is under 1 per μm, but can still matter in a thick piece, begins at the least direct gap of 4.69 eV.", "Some polarisation reaches 1 per μm at 5.69 eV, and at 6.14 eV all of them do, a spread of 0.45 eV. By axis, it is first reached at 6.11 eV across c and 5.72 eV along c. In between, the strongest absorption falls back to 1.2 per μm, at 5.92 eV.", "Up to 12 eV, the mean ε₂, smoothed by 0.1 eV, has a peak of 3.0 at 11.1 eV.", "The order of its spins splits polarisations that the given structure makes alike, so the spread of the onsets is unsure, and the birefringence may owe something to that order."]}, "run_times": {"this_property": ["HSE06 single point with band energies (64 atoms, 12 k-points, bands at 9 k-points, spin-polarised): 2.4 min on 32 vCPUs (AMD EPYC).", "r²SCAN+U single point with independent-particle optics (64 atoms, 72 k-points, 424 bands, k·p interpolation between the k-points, spin-polarised): 6.1 min on 16 vCPUs (AMD EPYC).", "r²SCAN+U single point with independent-particle optics (64 atoms, 72 k-points, 1 k-point for the optics, 105 empty bands, spin-polarised): 3.2 min on 16 vCPUs (AMD EPYC).", "Together these used 3.7 vCPU-hours."]}}